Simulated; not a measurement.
{"series": "Loss of an alkene from NEtMe in Ta(NEtMe)Z4, in the gas", "what_changes": "the ligand Z, which stays", "about": "These values are gathered from the members' own records, and the series may have further members that aren't given here. A pair of members is compared in the methods that have both. The methods disagree on it if two put it in opposite orders, each by more than any stated margin, and it's otherwise too close to tell if one is within that margin. Signs are counted likewise. A percentage is null where the mean size is within the margin. Agreement between methods doesn't show that they're right.", "quantities": [{"quantity": "the reaction's enthalpy at 298 K, in kJ/mol", "methods_and_checks": ["Single points, in Gaussian bases, on PBE0-D3(BJ) structures, with shared vibrational and spin–orbit terms. CCSD(T) is in a triple-zeta basis, with MP2's correction to quadruple zeta. A member may never have been made. The check that follows covers only the members that are marked as within it. On 16 measured enthalpies of reductive elimination (of H2, CH4, SiH4 or a halogen, mostly from groups 13 and 14), ωB97M-V is off by a mean of 11 kJ/mol (3.7%), and passes the marks that were set beforehand."], "members": [{"member": "TaF4(NEtMe) (Z = F)", "ωB97M-V": 75.7, "PBE0-D3(BJ)": 90.5, "r²SCAN-D4": 82.6, "ωB97M(2)": 80.5, "CCSD(T)": 74.4}, {"member": "TaCl4(NEtMe) (Z = Cl)", "ωB97M-V": 84.1, "PBE0-D3(BJ)": 98.5, "r²SCAN-D4": 88.7, "ωB97M(2)": 89.8, "CCSD(T)": 83.2}, {"member": "Ta(NEtMe)5 (Z = NEtMe, ethylmethylamido)", "ωB97M-V": 71.7, "PBE0-D3(BJ)": 81.5, "r²SCAN-D4": 72.9, "ωB97M(2)": 75.8}], "agreement": {"margin": 4.0, "all methods": {"on_each_member's_sign": {"agree": 3, "disagree": 0}, "on_each_pair's_order": {"agree": 2, "disagree": 0, "too_close_to_tell": 1}}, "PBE0-D3(BJ) against ωB97M-V": {"on_each_member's_sign": {"agree": 3, "disagree": 0}, "on_each_pair's_order": {"agree": 2, "disagree": 0, "too_close_to_tell": 1}, "mean_difference": 13.0, "mean_absolute_difference_as_percent_of_the_mean_size": 16.8, "mean_absolute_difference_in_changes_between_members_as_percent_of_their_mean_size": 40.3}, "r²SCAN-D4 against ωB97M-V": {"on_each_member's_sign": {"agree": 3, "disagree": 0}, "on_each_pair's_order": {"agree": 2, "disagree": 0, "too_close_to_tell": 1}, "mean_difference": 4.23, "mean_absolute_difference_as_percent_of_the_mean_size": 5.5, "mean_absolute_difference_in_changes_between_members_as_percent_of_their_mean_size": 46.0}, "ωB97M(2) against ωB97M-V": {"on_each_member's_sign": {"agree": 3, "disagree": 0}, "on_each_pair's_order": {"agree": 2, "disagree": 0, "too_close_to_tell": 1}, "mean_difference": 4.87, "mean_absolute_difference_as_percent_of_the_mean_size": 6.3, "mean_absolute_difference_in_changes_between_members_as_percent_of_their_mean_size": 12.9}, "CCSD(T) against ωB97M-V": {"on_each_member's_sign": {"agree": 2, "disagree": 0}, "on_each_pair's_order": {"agree": 1, "disagree": 0}, "mean_difference": -1.1, "mean_absolute_difference_as_percent_of_the_mean_size": 1.4, "mean_absolute_difference_in_changes_between_members_as_percent_of_their_mean_size": 4.8}}}, {"quantity": "the saddle point's enthalpy over the separate reactants at 298 K, in kJ/mol", "methods_and_checks": ["Single points, in Gaussian bases, on PBE0-D3(BJ) structures, with shared vibrational and spin–orbit terms. CCSD(T) is in a triple-zeta basis, with MP2's correction to quadruple zeta. A member may never have been made. The check that follows covers only the members that are marked as within it. A check on 9 measured activation energies (of β-hydride elimination from alkyls of B, Al and Ga, and of the decay of SiH4, Si2H6 and GeH4) missed its marks, as only 5 gave a saddle in PBE0. With ωB97M-V added for such saddles, 9 of the same cases give one, and ωB97M-V is off by a mean of 10 kJ/mol (6.3%), and most on Si2H6, whose saddle lies under its products. Its changes between like molecules are 83% off, and too few are clear for a verdict."], "members": [{"member": "TaF4(NEtMe) (Z = F)", "ωB97M-V": 292.7, "PBE0-D3(BJ)": 287.6, "r²SCAN-D4": 271.5, "ωB97M(2)": 291.6, "CCSD(T)": 292.6}, {"member": "TaCl4(NEtMe) (Z = Cl)", "ωB97M-V": 262.2, "PBE0-D3(BJ)": 266.4, "r²SCAN-D4": 257.1, "ωB97M(2)": 259.1, "CCSD(T)": 260.5}, {"member": "Ta(NEtMe)5 (Z = NEtMe, ethylmethylamido)", "ωB97M-V": 266.4, "PBE0-D3(BJ)": 258.9, "r²SCAN-D4": 254.3, "ωB97M(2)": 268.0}], "agreement": {"margin": 4.0, "all methods": {"on_each_member's_sign": {"agree": 3, "disagree": 0}, "on_each_pair's_order": {"agree": 2, "disagree": 1}}, "PBE0-D3(BJ) against ωB97M-V": {"on_each_member's_sign": {"agree": 3, "disagree": 0}, "on_each_pair's_order": {"agree": 2, "disagree": 1}, "mean_difference": -2.8, "mean_absolute_difference_as_percent_of_the_mean_size": 2.0, "mean_absolute_difference_in_changes_between_members_as_percent_of_their_mean_size": 38.4}, "r²SCAN-D4 against ωB97M-V": {"on_each_member's_sign": {"agree": 3, "disagree": 0}, "on_each_pair's_order": {"agree": 2, "disagree": 0, "too_close_to_tell": 1}, "mean_difference": -12.8, "mean_absolute_difference_as_percent_of_the_mean_size": 4.7, "mean_absolute_difference_in_changes_between_members_as_percent_of_their_mean_size": 52.8}, "ωB97M(2) against ωB97M-V": {"on_each_member's_sign": {"agree": 3, "disagree": 0}, "on_each_pair's_order": {"agree": 3, "disagree": 0}, "mean_difference": -0.867, "mean_absolute_difference_as_percent_of_the_mean_size": 0.7, "mean_absolute_difference_in_changes_between_members_as_percent_of_their_mean_size": 15.4}, "CCSD(T) against ωB97M-V": {"on_each_member's_sign": {"agree": 2, "disagree": 0}, "on_each_pair's_order": {"agree": 1, "disagree": 0}, "mean_difference": -0.9, "mean_absolute_difference_as_percent_of_the_mean_size": 0.3, "mean_absolute_difference_in_changes_between_members_as_percent_of_their_mean_size": 5.2}}}]}